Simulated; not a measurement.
{"formula": "BaInF5", "space_group": "P2_12_12_1", "property": "effective masses", "method": {"name": "r²SCAN without spin–orbit coupling or phonons, as the bare bands' conductivity masses, averaged over each edge's carriers at 300 K", "program": "The DFT code and BoltzTraP2 26.3.1", "known_error": "We have no test on bands as narrow as its holes', whose masses depend strongly on the functional, and whose real carriers often hop as small polarons, while in our tests the electrons' masses of 12 semiconductors were 8% off HSE06's."}, "notes": ["A carrier's mass is the harmonic mean over directions.", "The distance to the next band is the least at one k-point, among the states within 0.1 eV of the edge.", "Values are capped at 50 mₑ. A heavier mass is only rough, and the interpolation's noise can make it far too light.", "Coordinates of k are in the reciprocal axes of the conventional cell.", "The remaining notes are on the crystal's structure and ground state.", "The gap of a halide in r²SCAN is typically 25 to 35% too narrow, by our tests."], "caution": "The crystal's structure or ground state is in some doubt; see the notes after the results.", "values": {"electron_mass_mₑ": 0.59, "electron_masses_by_direction_mₑ": {"along b": 0.53, "along a": 0.56, "along c": 0.71}, "electron_density_of_states_mass_mₑ": 0.59, "effective_density_of_conduction_states_at_300_K_per_cm3": 1.1e+19, "conduction_bottom_at": "Γ", "distance_to_the_next_conduction_band_eV": 0.21, "hole_mass_mₑ": 15, "hole_masses_by_direction_mₑ": {"along a": 6.7, "along b": 29, "along c": "over 50"}, "hole_density_of_states_mass_mₑ": 18, "effective_density_of_valence_states_at_300_K_per_cm3": 2e+21, "valence_top_at": "near k = (0.04, 0.16, 0)", "distance_to_the_next_valence_band_eV": 0.0}, "structure": {"cell": {"a": 4.684, "b": 5.471, "c": 15.554}, "sites": [["Ba", "4a", 0.251, 0.0036, 0.3264], ["In", "4a", 0.1946, 1.005, 0.5707], ["F", "4a", -0.0281, 0.175, 0.47], ["F", "4a", 0.0422, 0.1581, 0.9789], ["F", "4a", 0.2074, 0.5067, 0.865], ["F", "4a", 0.2469, 0.7568, 0.1788], ["F", "4a", 0.2272, 0.2481, 0.1698]], "relaxed_in": "r²SCAN", "starting_structure": "a guess, made by putting other elements into another crystal's structure, and relaxing or resizing it with learned potentials"}, "ground_state": {"method": "r²SCAN", "program": "dft", "energy_above_hull_meV_per_atom": 36, "magnetic_order": "none"}, "notes_on_the_results": {"notes": ["The valence band comes within 0.02 eV of its top at Γ too.", "Holes, whose edge lies at a point near k = (0.04, 0.16, 0): 6.72 mₑ along a, 28.8 along b and 89 along c, with a harmonic mean of 15.4. Their band comes within 0.02 eV of that edge at Γ, where the gap counts as direct. Their density-of-states mass, with all bands and valleys, is 18.4 mₑ. At the edge's own wavevector, the next band lies 0.01 eV lower. Among the states within 0.1 eV of the edge, that vertical distance falls to zero.", "The remaining notes are on the crystal's structure and ground state.", "The crystal's relaxation moved far from the starting structure.", "Another structure of this formula, one from the Materials Project in space group P2_1/c, lies 15 meV per atom below the crystal."]}, "run_times": {"this_property": ["r²SCAN single point with band energies, 6 runs (28 atoms, 24 k-points): from 10 s (bands at 36 k-points) to 78 s (bands at 320 k-points) on 16 vCPUs, summing to 3.4 min.", "r²SCAN single point with band energies (28 atoms, 24 k-points, bands at 1 k-point): 26 s on 4 vCPUs (Intel Xeon).", "BoltzTraP2, band interpolation and Boltzmann transport (28 atoms, 18 bands, 229 irreducible k-points): 17 s on 4 vCPUs (AMD EPYC).", "Together these used 58 vCPU-minutes."]}}